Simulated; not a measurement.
{"formula": "Ba3PtAg2", "space_group": "P2/m", "property": "optical response and colour of a metal", "method": {"name": "r²SCAN", "program": "dft", "known_error": "In our tests on 21 metals, its reflectance near 633 nm missed the measured one by 4 percentage points in the median, but by 19 to 28 in copper, TiN and AuAl₂, and in an earlier test by 38 in VN."}, "notes": ["The spectrum is that of independent particles, without local fields or spin–orbit coupling. The free electrons' damping isn't calculated, but taken as 0.1 eV. The transitions between bands are smeared by 0.1 eV, and their lifetimes, which would smooth peaks and dips, are left out.", "A reflectance is a flat surface's at normal incidence, and the colour is that of its mirror reflection in daylight. They and ε are means over polarisations. The film is free-standing and has that mean ε, and the sunlight is AM1.5G. The sphere is far smaller than the wavelength, and a value for a range is a mean over photon energy. The dip is the lowest clear local minimum from 390 to 750 nm, and its place is only rough.", "r²SCAN puts the filled d bands of Ag too high, so any transitions from them begin too low, in a true metal by some tenths of an eV.", "The lowest plasmon is taken as the first energy at which ε₁ rises through zero with an ε₂ under 2, or under 5 if that zero is sharp. The strongest peak of energy loss can lie far higher."], "values": {"unscreened_plasma_energy_of_free_electrons_eV": 2.86, "least_unscreened_plasma_energy_over_polarisations_eV": 2.27, "polarisation_of_plasmon_and_onset": "in the direction in which the crystal conducts best", "lowest_plasmon_eV": 6.49, "interband_onset_eV": null, "reflectance_percent": {"450 nm": 31, "550 nm": 35, "633 nm": 43, "650 nm": 45}, "permittivity_at_633_nm": {"ε1": -1.6, "ε2": 8.5}, "dip_in_reflectance": {"wavelength_nm": 440, "reflectance_percent": 30}, "interband_ε2": {"0.5 eV": 32, "0.75 eV": 31, "1 eV": 22, "1.25 eV": 14, "1.5 eV": 11, "2 eV": 8.2, "3 eV": 6.7, "5 eV": 3.5}, "plasmonic_quality_−ε1/ε2_at_633_nm": 0.19, "colour_CIELAB": {"L*": 67, "a*": 5, "b*": 8, "C*": 9}, "sunlight_absorbed_by_an_opaque_piece_percent": 52, "daylight_through_a_10_nm_film_percent": 52, "width_of_hyperbolic_range_eV": 0.0, "absorption_of_a_small_sphere_in_water_um2_per_um3": {"400 to 700 nm": 27, "700 to 1350 nm": 11}, "mean_interband_ε2_from_800_to_2500_nm": 22}, "structure": {"cell": {"a": 5.924, "b": 4.353, "c": 8.796, "beta": 107.9}, "sites": [["Ba", "1a", 0, 0, 0], ["Ba", "2n", 0.3733, 0.5, 0.7164], ["Pt", "1d", 0.5, 0, 0], ["Ag", "2m", 0.1575, 0, 0.4038]], "relaxed_in": "r²SCAN", "starting_structure": "a calculated one from the Alexandria database"}, "ground_state": {"method": "r²SCAN", "program": "dft", "energy_above_hull_meV_per_atom": 107, "magnetic_order": "none"}, "notes_on_the_results": {"notes": ["The free electrons' plasma energy is 2.86 eV (3.2 along b, 3.1 along a and 2.3 perpendicular to the ab plane). The plasmon is given for light polarised in the direction in which the crystal conducts best. That polarisation's ε₁ first rises through zero at 2.16 eV, but with an ε₂ of 5.2 that is too damped to count as a plasmon. The lowest zero that is sharp, or has little loss, is the plasmon at 6.49 eV.", "Up to 8 eV, the mean ε₂ of the transitions between bands has a local peak of 7.9 at 3.4 eV. For light polarised in the direction in which the crystal conducts best, the ε₂ of the transitions between bands is already over 1 at 0.3 eV, the lowest energy that is looked at, so no onset is given. A clear window, in which it stays under 1 just above the plasmon, is looked for only where the plasmon lies under 5 eV.", "At 633 nm, by axis, ε is −2.2 + 12i at 3° from c, −1.8 + 8.4i nearly perpendicular to the bc plane and −0.95 + 5.2i along b. Depending on the polarisation, the reflectance runs from 36 to 49%, a contrast of 13 points.", "The absorption of a small sphere of it in water has no strong, clear peak between 0.5 and 5 eV, but rises to 110 μm² per μm³ by 5 eV. The sphere's plasmon needs ε₁ near −3.5 and a small ε₂.", "From 6.49 eV to 8 eV, the highest that is looked at, ε₁ is negative for one polarisation and positive for another, and that is the widest of several such stretches. But to count as hyperbolic it has to be larger in size than ε₂ in both, and no such range is 0.05 eV wide. Within that stretch it comes nearest at 7.73 eV, where ε is −0.32 + 1.7i at 33° from c and 0.30 + 1.6i along b."]}, "run_times": {"this_property": ["r²SCAN single point with independent-particle optics (6 atoms, 270 k-points, 135-point k-mesh for the optics, 122 bands, k·p interpolation between the k-points): 2.1 min on 4 vCPUs (Intel Xeon)."]}}